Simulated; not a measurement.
{"formula": "HfS3", "space_group": "Cmcm", "property": "point defect", "of": {"defect": "As on S's site", "site": ["S", "8g", 0.2042, 0.9111, 0.25]}, "method": {"name": "r²SCAN+rVV10 supercell at one k-point, searched from several starting structures in PBEsol, corrected for its size, and set against HSE06's band edges", "program": "VASP 6.6.1, with our DFT code for the band edges and the permittivity, and pydefect 0.10.1 for the correction", "known_error": "Twenty-four acceptors' levels were 0.26 eV from measured ones on average, and mostly too deep; formation energies were 0.5 eV off for Schottky and Frenkel pairs, nearly all in halides, and a like calculation of neutral oxygen vacancies was 0.8 eV off."}, "notes": ["Charges from +3 to −1 were calculated, in a supercell of 48 atoms whose images lie 10.1 Å apart. There, at one mean-value k-point, away from Γ, VASP relaxed 21 defect structures with PBEsol, and then, with r²SCAN+rVV10, the best at each charge that the defect held. A relaxation stops, often at its first step in the second functional, once it is predicted to gain under 4 meV more in the first or 8 meV in the second, and that gain is counted. One that runs out of steps may have up to 50 meV left. The size correction (after Kumagai and Oba) uses a static permittivity of 5.5 to 14.3 by axis. Of two sites it is on the one that is lowest at a charge of −1, by 0.92 eV in PBEsol. Its other charges were started only there, and on another site its levels may differ.", "The remaining notes are on the crystal's structure and ground state.", "The gap in r²SCAN+rVV10 is typically 20 to 30% too narrow, by our tests."], "caution": "Some of these results are doubtful; see the notes after them.", "values": {"host_band_gap_eV": 1.79, "stable_charges": [3, 2, 1, 0, -1], "transition_levels": [{"charges": "+3/+2", "above_valence_band_eV": 0.06, "below_conduction_band_eV": 1.73}, {"charges": "+2/+1", "above_valence_band_eV": 0.34, "below_conduction_band_eV": 1.45}, {"charges": "+1/0", "above_valence_band_eV": 0.8, "below_conduction_band_eV": 0.99}, {"charges": "0/-1", "above_valence_band_eV": 1.2, "below_conduction_band_eV": 0.59}], "formation_energy_with_fermi_level_at_valence_band_top_eV": {"+3": 0.65, "+2": 0.71, "+1": 1.05, "0": 1.85, "-1": 3.05}, "formation_energy_with_fermi_level_in_mid_gap_eV": 1.85, "growth_for_these_energies": {"favours_the_defect": "most", "chemical_potentials_from_elements_at_0_K_eV": {"As": -0.24, "S": -0.12}, "in_equilibrium_with": ["solid HfS₂ from the Materials Project", "solid As₂S₃ from the Materials Project"]}, "unpaired_electrons": {"+3": 0, "+2": 1, "+1": 0, "0": 1, "-1": 0}, "capture_of_a_carrier": {"charge_before": -1, "captures": "hole", "zero_phonon_line_eV": 1.2, "relaxation_energy_eV": 0.25, "mean_phonon_energy_meV": 28, "huang_rhys_factor": 8.9, "classical_barrier_to_nonradiative_capture_eV": 0.92, "emission_peak_if_radiative_eV": 0.95, "emission_width_at_300_K_eV": 0.28}}, "structure": {"cell": {"a": 5.1, "b": 18.193, "c": 3.596}, "sites": [["Hf", "4c", 0, 0.1742, 0.25], ["S", "4c", 0, 0.7239, 0.25], ["S", "8g", 0.2042, 0.9111, 0.25]], "relaxed_in": "r²SCAN+rVV10", "starting_structure": "a calculated one from the Alexandria database"}, "ground_state": {"method": "r²SCAN+rVV10", "program": "our DFT code", "energy_above_hull_meV_per_atom": 8, "magnetic_order": "none"}, "notes_on_the_results": {"notes": ["Aligned by the mean electrostatic potential, HSE06's valence-band top lies 0.35 eV below r²SCAN+rVV10's, and its conduction-band bottom 0.20 eV above r²SCAN+rVV10's, whose gap is 1.25 eV with the supercell's settings. These values leave out spin–orbit coupling, which hardly changes the ground state's gap. Unless it is said below, a deep level stays put while those edges move, so its depth changes by that edge's shift.", "At a charge of −1, it has 1 S at 2.29 Å and 2 Hf at 2.66 Å, where S had 1 S at 2.08 Å and 2 Hf at 2.59 Å. At a charge of 0, with one unpaired electron and 45% of the atoms' spin on one As, it has 1 S at 2.23 Å, where S had 1 S at 2.08 Å. At a charge of +1, it has 2 S at 2.23 to 2.42 Å, where S had 1 S at 2.08 Å, and lies 0.9 Å off the site. At a charge of +2, with one unpaired electron and 55% of the atoms' spin on one As, it has 2 S at 2.21 to 2.39 Å, where S had 1 S at 2.08 Å, and lies 1.1 Å off the site. At a charge of +3, it has 3 S at 2.23 to 2.42 Å, where S had 1 S at 2.08 Å, and lies 1.6 Å off the site, and one S atom has moved 0.8 Å towards the defect's site.", "At a charge of −1 the defect can capture a hole from the valence-band top, which frees 1.20 eV. The atoms then move, by 1.9 amu^½ Å in mass-weighted distance, and give 0.25 eV to phonons, so the emission peaks at 0.95 eV. Of that relaxation, 0.09 eV is the correction for the cell's size, mostly for the ions' polarisation beyond it. The motion and its forces are only those within the cell. By the forces that set off that motion, the phonons' mean energy is 28 meV, and so the Huang–Rhys factor is 8.9. That makes the band 0.19 eV wide at half its height in the cold, and 0.28 eV at 300 K. The two states' parabolas cross 0.92 eV up, which is the classical barrier to capture without light. Any error in HSE06's gap passes into these energies. Stiff modes rule the phonons' mean energy, so the Huang–Rhys factor is a lower bound. In our tests in GaN, this method's emission peaks were 0.15 to 0.9 eV too low.", "That near the valence-band top, and at so high a charge, (+3/+2) may not lie in the gap at all, given the error of the correction for the cell's size.", "The size correction reaches 1.5 eV, so the energy at a charge of +3 is less sure. The level (+3/+2) lies inside r²SCAN's own valence band, and would leave the gap if it moved with that edge to HSE06's. The level (+2/+1) lies inside r²SCAN's own valence band, and would leave the gap if it moved with that edge to HSE06's. Only the nearest neighbours are listed, so longer bonds may be left out.", "The remaining notes are on the crystal's structure and ground state.", "The crystal lies 8 meV per atom above another structure of this formula, one from the Materials Project in space group P2_1/m."]}, "run_times": {"this_property": ["Our DFT code, r²SCAN single point, 2 runs (8 atoms): 8 s (60 k-points) and 10 s (224 k-points) on 4 vCPUs (AMD EPYC).", "Our DFT code, r²SCAN single point with band energies, 2 runs (8 atoms, 60 k-points): 6 s (bands at 4 k-points) and 10 s (bands at 68 k-points) on 4 vCPUs (AMD EPYC).", "Our DFT code, HSE06 single point with band energies (8 atoms, 96 k-points, bands at 1 k-point): 47 s on 16 vCPUs (AMD EPYC).", "Our DFT code, r²SCAN single point with band energies (8 atoms, 140 k-points, bands at 4 k-points): 5 s on 4 vCPUs (AMD EPYC).", "Our DFT code, r²SCAN DFPT Γ-point phonons, permittivity and Born charges with their ground state (8 atoms, 140 k-points, 480-point k-mesh for the density and further k-points of its own for the field's response): 55 s on 16 vCPUs (AMD EPYC).", "pydefect, finite-size charge corrections, 24 runs: 2 to 4 s each on 4 vCPUs (AMD EPYC), summing to 66 s.", "Its runs, timed or not, include those on the perfect crystal, and any on an element, but not those behind its hull of competing phases."]}}